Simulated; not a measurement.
{"formula": "FeClF", "space_group": "P4_2/mmc", "property": "Bader charges", "method": {"name": "r²SCAN+U (U = 2.5 eV on Fe), with Bader's analysis of the density", "program": "our DFT code", "known_error": "In our tests on over 100 crystals, our DFT code's and VASP's mean charges of an element differed by 0.01 e in the median, and by about 0.3 e at most, in perchlorates, where our DFT code's match a calculation with all the electrons."}, "notes": ["A Bader charge is not an oxidation state: in a salt it's usually smaller, and in an alloy it also counts how the atoms share the space.", "Our own script averages the atoms' charges, and gives any maximum of the density on a bond between two like atoms of a non-metal or metalloid to those atoms.", "The remaining notes are on the crystal's structure and ground state.", "In our tests on five chlorides and bromides, the gap in r²SCAN with a U was up to 1.5 eV too narrow. We have tested no fluoride, whose gap may be several eV too narrow.", "r²SCAN+U can choose the wrong magnetic order, or give one to a crystal that really has none."], "values": {"mean_charges_e": {"Fe": 1.49, "Cl": -0.7, "F": -0.79}, "mean_basin_volumes_Å3": {"Fe": 10.7, "Cl": 25.5, "F": 14.8}}, "structure": {"cell": {"a": 3.857, "c": 6.851}, "sites": [["Fe", "2c", 0, 0.5, 0], ["Cl", "2e", 0, 0, 0.25], ["F", "2b", 0.5, 0.5, 0]], "relaxed_in": "r²SCAN+U (U = 2.5 eV on Fe)", "starting_structure": "a guess, made by putting other elements into another crystal's structure, and relaxing or resizing it with learned potentials"}, "ground_state": {"method": "r²SCAN+U", "program": "our DFT code", "energy_above_hull_meV_per_atom": 0, "magnetic_order": "antiferromagnetic"}, "run_times": {"this_property": ["Our DFT code, r²SCAN+U single point with Bader charges (24 atoms, 5×5×5 k-mesh, spin-polarised): 33 s on 16 vCPUs (Intel Xeon)."]}}